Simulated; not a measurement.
{"subject": "GaN with Y on 6.25% of the Ga sites (2.7×10²¹ cm⁻³)", "series": ["Dopants on 6.25% of the Ga sites of GaN (2.7×10²¹ cm⁻³)", "Y on Ga in GaN"], "host": {"name": "GaN", "space_group": "P6_3mc", "conventional_vectors_ang": {"a": [1.592, 2.757, 0.0], "b": [1.592, -2.757, 0.0], "c": [0.0, 0.0, -5.184]}, "about": "Its lattice was relaxed beforehand in our DFT code, with r²SCAN.", "conduction_edge_at": "Γ", "valence_edge_at": "Γ"}, "cell": {"about": "One neutral dopant in a periodic cell with the undoped lattice, so the dopants form an ordered array, all of them substitutional, with no pairs, clusters or compensating defects. It doesn't show whether so much can be dissolved, or how much of it would be active in a real sample. In particular, one neutral dopant can't form a negative DX centre by taking another's electron.", "formula": "Ga15N16Y", "nearest_dopants_apart_ang": 6.4, "vectors_ang": [[3.184, -5.515, 0.0], [-3.184, -5.515, 0.0], [0.0, 0.0, -10.369]]}, "structure": {"method": "r²SCAN in VASP 6.6.1 (our patched build), on a k-mesh of 4×4×4, shifted off Γ, with our own optimiser. PBEsol first relaxed 6 starts with no symmetry in a cell of 72 atoms: the dopant on its site, with its neighbours moved out or in, with a bond broken in either of two ways, and shaken. r²SCAN then relaxed the lowest few there, each with the symmetry that it nearly had, and the best once more with no symmetry and a bond stretched. The lowest, and up to three others that might be lower at this concentration, were then relaxed in this cell. A form with less symmetry is taken only if it's lower by about 0.03 eV. In r²SCAN, a dopant whose valence differs from the replaced atom's began with a moment, and unless one is given lost it, or was lower without it. A hybrid's own relaxation, which wasn't run, might trap a carrier that this leaves free.", "site": "Ga site, beside 4 N", "point_group": "3m", "keeps_the_site's_symmetry": true, "dopant's_move_ang": 0.05, "bonds_ang": ["N 2.129", "N 2.129", "N 2.129", "N 2.180"], "the_replaced_atom's_bonds_ang": ["N 1.946", "N 1.946", "N 1.946", "N 1.954"], "atoms_near_the_dopant_ang": ["Y 0.000 0.000 0.000", "N 0.000 1.981 -0.782", "N -1.715 -0.990 -0.782", "N 1.715 -0.990 -0.782", "N 0.000 0.000 2.180"]}, "lattice_strain": {"method": "r²SCAN in VASP 6.6.1 (our patched build): the doped cell's stress, less the undoped cell's and corrected for the plane waves' cutoff and the forces left on its atoms, over the host's stiffness. This is the strain that would free the cell, to first order, averaged over the dopant's orientations. It includes the free carriers' own effect. The bands below are at the undoped lattice, and the gap's further change is the undoped host's under this strain, in r²SCAN.", "known_error": "Against measured lattices, for 17 dopants in Si, Ge, diamond, GaAs, GaSb and two oxides, the median error in the strain over the dopants' density was 0.25 Å³, or 9%, with every sign right, which passed our check. In those oxides, Nb's in SrTiO₃ was 1% too large, and Sn's in In₂O₃ 37% too small. It has no layered host.", "mean_linear_strain_percent": 1.083, "by_axis_percent": {"across c": 1.09, "along c": 1.068}, "linear_strain_over_the_dopants'_density_ang3": 3.94, "gap's_further_change_eV": -0.223}, "bands": {"method": "Each method is a self-consistent run in VASP 6.6.1 (our patched build) on the structure above, with a Gaussian smearing of 0.08 eV and no spin–orbit coupling. Our own script unfolds its orbitals by projecting them on the host's Bloch states. A doped cell's band edge is where most of the weight of the host's edge state has gone, so the dopant's own states may lie in the gap beyond it. Where the dopant splits degenerate states, an edge or valley is the mean of those that fold onto one k-point of the cell. Changes are from the same cell with no dopant, and an edge's own shift is against the mean potential at the cores of the host's atoms beyond the dopant's neighbours. A share on an atom is that of the weight within all the atoms' spheres. Carriers count as free where over half of their orbital (or 35%, if that gives a whole number of them) lies on the host's few states nearest the edge, or nearly all on its nearest dozen, and the edge itself holds some. Two filled orbitals that share one such state evenly count as one. The plane waves reach 430 eV, with the PAW files Ga_d_GW, N_GW and Y_sv. The array folds host states near the conduction edge onto each other, and the dopant's self-consistent potential mixes them. The scattering potential is the root-mean-square matrix element between those that first become nearly level, about 1.21 eV from the edge and 0.61 Å⁻¹ apart, times the cell's volume. Where a second band is nearly level at the same wavevector, the mean includes the element with it too, which may be zero by symmetry. In the Born approximation the rate of scattering between them goes as its square. It isn't a mobility, and says nothing of scattering between other states. It's left out where the dopant mixes them strongly with further levels. Levels are from the doped cell's valence edge, and their ranges are over the k-points that were run. The dopant's own are the states with over a quarter of their weight on it, within the energies that were looked at.", "known_error": "For 11 isovalent dopants in tetrahedral hosts and In₂O₃, HSE06's change of gap, with the lattice free, always had the measured sign, and a median error of 0.02 eV, or 18% (15 to 34% in the meta-GGAs). It missed our check on the differences between one host's dopants. In our tests on F in ZnO and Al in Si, a cutoff of 620 eV with finer grids moved the meta-GGAs' change of gap, Fermi level and mass by at most 1%. For Al in 54 atoms of Si, a finer k-mesh moved HSE06's by 3%, 1% and under 1%. The array's shape matters. For 147 dopants in two shapes of cell, scaled to one concentration, r²SCAN's change of gap differed by a median of 0.012 eV (28% of it), and for one in ten by over 0.04 eV, or more than its own size. ", "HSE06, a screened hybrid": {"k_mesh": "3×3×3, through Γ", "spin": "It was run without spin.", "outcome": "It gives no free carriers.", "undoped_gap_eV": 3.199, "gap_change_eV": 0.141, "conduction_edge": {"shift_eV": 0.047, "weight_kept_percent": 93, "on_the_dopant_percent": 2.7}, "valence_edge": {"shift_eV": -0.094, "weight_kept_percent": 93, "on_the_dopant_percent": 1.5}, "gap_between_the_cell's_filled_and_empty_bands_at_the_k_points_run_eV": 3.339, "conduction_band_at_the_level_that_one_electron_for_each_dopant_would_reach": {"slope_over_the_undoped_band's": 0.97, "with_only_the_seven_nearest_put_down_to_the_array": 0.96, "with_the_array's_own_slowing": 0.93, "weight_kept_percent": 88, "on_the_dopant_percent": 3.7, "mostly_in_its_shell": "f", "on_the_replaced_atom_when_undoped_percent": 2.1}, "scattering_potential_for_electrons_eV_ang3": 45.0, "dopant's_own_levels": [{"shell": "d", "lies": "in the conduction band", "mean_eV": 6.54, "range_eV": [5.54, 7.51], "filled_percent": 0, "on_the_dopant_percent": 38}], "energies_looked_at_eV": [-1.1, 6.8]}, "r²SCAN, a meta-GGA": {"k_mesh": "6×6×6, shifted off Γ", "spin": "It was run without spin.", "outcome": "It gives no free carriers.", "undoped_gap_eV": 2.327, "gap_change_eV": 0.151, "conduction_edge": {"shift_eV": 0.065, "weight_kept_percent": 93, "on_the_dopant_percent": 2.5}, "valence_edge": {"shift_eV": -0.085, "weight_kept_percent": 93, "on_the_dopant_percent": 1.7}, "gap_between_the_cell's_filled_and_empty_bands_at_the_k_points_run_eV": 2.477, "conduction_band_at_the_level_that_one_electron_for_each_dopant_would_reach": {"slope_over_the_undoped_band's": 0.98, "with_only_the_seven_nearest_put_down_to_the_array": 0.97, "with_the_array's_own_slowing": 0.94, "weight_kept_percent": 89, "on_the_dopant_percent": 3.1, "mostly_in_its_shell": "f", "on_the_replaced_atom_when_undoped_percent": 2.2}, "scattering_potential_for_electrons_eV_ang3": 37.0, "dopant's_own_levels": [{"shell": "d", "lies": "in the conduction band", "mean_eV": 5.78, "range_eV": [4.86, 6.86], "filled_percent": 0, "on_the_dopant_percent": 35}], "energies_looked_at_eV": [-1.0, 6.0]}, "TASK, a meta-GGA made for band gaps": {"k_mesh": "6×6×6, shifted off Γ", "spin": "It was run without spin.", "outcome": "It gives no free carriers.", "undoped_gap_eV": 2.987, "gap_change_eV": 0.158, "conduction_edge": {"shift_eV": 0.063, "weight_kept_percent": 93, "on_the_dopant_percent": 2.2}, "valence_edge": {"shift_eV": -0.094, "weight_kept_percent": 93, "on_the_dopant_percent": 1.6}, "gap_between_the_cell's_filled_and_empty_bands_at_the_k_points_run_eV": 3.144, "conduction_band_at_the_level_that_one_electron_for_each_dopant_would_reach": {"slope_over_the_undoped_band's": 0.98, "with_only_the_seven_nearest_put_down_to_the_array": 0.97, "with_the_array's_own_slowing": 0.94, "weight_kept_percent": 89, "on_the_dopant_percent": 2.7, "mostly_in_its_shell": "f", "on_the_replaced_atom_when_undoped_percent": 2.3}, "scattering_potential_for_electrons_eV_ang3": 42.0, "dopant's_own_levels": [{"shell": "d", "lies": "in the conduction band", "mean_eV": 6.57, "range_eV": [5.59, 7.7], "filled_percent": 0, "on_the_dopant_percent": 36}], "energies_looked_at_eV": [-1.1, 6.6]}, "LAK, a meta-GGA made for gaps and bonding": {"k_mesh": "6×6×6, shifted off Γ", "spin": "It was run without spin.", "outcome": "It gives no free carriers.", "undoped_gap_eV": 2.704, "gap_change_eV": 0.15, "conduction_edge": {"shift_eV": 0.062, "weight_kept_percent": 93, "on_the_dopant_percent": 2.6}, "valence_edge": {"shift_eV": -0.088, "weight_kept_percent": 93, "on_the_dopant_percent": 1.6}, "gap_between_the_cell's_filled_and_empty_bands_at_the_k_points_run_eV": 2.853, "conduction_band_at_the_level_that_one_electron_for_each_dopant_would_reach": {"slope_over_the_undoped_band's": 0.97, "with_only_the_seven_nearest_put_down_to_the_array": 0.96, "with_the_array's_own_slowing": 0.94, "weight_kept_percent": 89, "on_the_dopant_percent": 3.5, "mostly_in_its_shell": "f", "on_the_replaced_atom_when_undoped_percent": 2.3}, "scattering_potential_for_electrons_eV_ang3": 39.0, "dopant's_own_levels": [{"shell": "d", "lies": "in the conduction band", "mean_eV": 6.01, "range_eV": [5.11, 7.22], "filled_percent": 0, "on_the_dopant_percent": 37}], "energies_looked_at_eV": [-1.0, 6.4]}, "agreement": "The methods agree on the number of free carriers. At the undoped lattice the gap widens in HSE06, r²SCAN, TASK and LAK."}, "run_times": ["PBEsol relaxation of a doped cell in VASP, 6 runs (72 atoms): 274 to 443 s each on 8 vCPUs (AMD EPYC).", "r²SCAN relaxation of a doped cell in VASP, 2 runs (72 atoms): 1,295 to 2,568 s each on 32 vCPUs (AMD EPYC, Intel Xeon).", "r²SCAN relaxation of a doped cell in VASP (32 atoms): 684 s on 16 vCPUs (Intel Xeon).", "r²SCAN stress of the doped cell in VASP (32 atoms): 1,160 s on 16 vCPUs (AMD EPYC).", "r²SCAN stress of the undoped cell in VASP (32 atoms): 796 s on 16 vCPUs (AMD EPYC).", "r²SCAN bands of the doped cell in VASP (32 atoms): 570 s on 16 vCPUs (AMD EPYC).", "r²SCAN bands of the undoped cell in VASP (32 atoms): 345 s on 16 vCPUs (AMD EPYC).", "TASK bands of the doped cell in VASP (32 atoms): 621 s on 16 vCPUs (AMD EPYC).", "TASK bands of the undoped cell in VASP (32 atoms): 553 s on 16 vCPUs (AMD EPYC).", "LAK bands of the doped cell in VASP (32 atoms): 434 s on 16 vCPUs (AMD EPYC).", "LAK bands of the undoped cell in VASP (32 atoms): 384 s on 16 vCPUs (AMD EPYC).", "HSE06 bands of the doped cell in VASP (32 atoms): 4,450 s on 32 vCPUs (AMD EPYC).", "HSE06 bands of the undoped cell in VASP (32 atoms): 2,737 s on 32 vCPUs (AMD EPYC)."]}